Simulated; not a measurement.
{"formula": "Y3RuZn2", "space_group": "P4/mmm", "property": "plasma frequency and Fermi velocity", "method": {"name": "r²SCAN", "program": "The DFT code and BoltzTraP2 26.3.1", "known_error": "In our tests on 28 metals, its plasma frequencies missed the measured ones by 13% in the median and were mostly too high, most of all in the magnets Fe and FeSn, at 1.7 and 2.6 times the measured."}, "notes": ["BoltzTraP2 interpolated the bands from 980 irreducible k-points. The sums over the Fermi surface are at 300 K, without spin–orbit coupling. The plasma frequency is Drude's, unscreened. All electrons are taken to have one mean free path λ, which isn't calculated. Correlations that make electrons heavier are left out."], "caution": "The crystal's structure or ground state is in some doubt; see the notes after the results.", "values": {"plasma_frequency_eV": 4.65, "rms_fermi_velocity_1e5_m_per_s": 4.96, "resistivity_times_mean_free_path_1e-16_ohm_m2": 11.8, "lowest_plasma_frequency_eV": 4.25, "highest_plasma_frequency_eV": 4.83, "resistivity_times_mean_free_path_along_best_axis_1e-16_ohm_m2": 10.9, "resistivity_times_mean_free_path_along_worst_axis_1e-16_ohm_m2": 14.2}, "structure": {"cell": {"a": 3.5, "c": 10.591}, "sites": [["Y", "1a", 0, 0, 0], ["Y", "2g", 0, 0, 0.3463], ["Ru", "1d", 0.5, 0.5, 0.5], ["Zn", "2h", 0.5, 0.5, 0.1706]], "relaxed_in": "r²SCAN", "starting_structure": "a calculated one from the Alexandria database"}, "ground_state": {"method": "r²SCAN", "program": "dft", "energy_above_hull_meV_per_atom": 6, "magnetic_order": "none"}, "notes_on_the_results": {"notes": ["The plasma frequency is 4.83 eV in the ab plane and 4.25 along c, with a root mean square of 4.65. On their own k-mesh, these sums have 0.73 states per eV and atom at the Fermi level.", "The resistivity times λ is 10.9 × 10⁻¹⁶ Ω m² in the ab plane and 14.2 along c, with a harmonic mean of 11.8.", "The remaining notes are on the crystal's structure and ground state.", "Another structure of this formula, one built by analogy with a form of Y₃RuRh₂, in space group Cmmm, lies 6 meV per atom below the crystal."]}, "run_times": {"this_property": ["r²SCAN single point with band energies, 2 runs (6 atoms, 384 k-points): 11 s (bands at 72 k-points) and 11 s (bands at 164 k-points) on 4 vCPUs (AMD EPYC).", "r²SCAN single point with band energies, 5 runs (6 atoms, 384 k-points): from 7 s (bands at 320 k-points) to 11 s (bands at 980 k-points) on 16 vCPUs (AMD EPYC), summing to 43 s.", "BoltzTraP2, band interpolation and Boltzmann transport, 4 runs (6 atoms, 5 bands): from 4 s (72 irreducible k-points) to 8 s (980 irreducible k-points) on 4 vCPUs (AMD EPYC), summing to 21 s.", "Together these used 14 vCPU-minutes."]}}